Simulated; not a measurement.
{"formula": "InGaTe3", "space_group": "Cc", "property": "infrared spectrum", "method": {"name": "r²SCAN+rVV10, from the harmonic vibrations at Γ and the Born charges, with the response to a field in r²SCAN", "program": "dft", "known_error": "In our tests of r²SCAN on 200 measured infrared and Raman lines of 41 crystals, half of the frequencies were within 1.6% and nine in ten within 7%, soft ones worst, but no intensity was compared with a measurement."}, "notes": ["By symmetry, the optical modes are 13A′ + 14A″, seen in both Raman and infrared spectra.", "Only a few kinds of bond are examined in naming a mode's motion, so it may also stretch others.", "The lines are at their harmonic, transverse frequencies. Stability away from Γ wasn't calculated. Intensities are areas, averaged over directions and for a mole of the formula as it's written. A relative one has the largest as 100. Brackets give the direction of the field that is absorbed. Only the main shares of the kinetic energy are given.", "The values leave out spin–orbit coupling.", "The remaining notes are on the crystal's structure and ground state.", "Without spin–orbit coupling, a narrow gap in r²SCAN+rVV10 of a compound of Sb, Te, Hg or Tl can be too wide as well as too narrow.", "With spin–orbit coupling a gap in r²SCAN+rVV10 is usually too narrow, so it needn't be nearer the real one than the gap without."], "caution": "Some of these results are doubtful; see the notes after them.", "values": {"infrared_active_lines": 27, "strongest_line_cm-1": 171, "its_intensity_km_per_mol": 138, "total_intensity_km_per_mol": 740, "highest_polar_longitudinal_frequency_cm-1": 228, "lines": [{"frequency_cm-1": 32, "symmetry": "A″ (∥ b)", "relative_intensity": 0, "raman_active": true, "kinetic_energy": "Te 69%, In 22%"}, {"frequency_cm-1": 33, "symmetry": "A′ (⊥ b)", "relative_intensity": 4, "raman_active": true, "kinetic_energy": "Te 73%, In 19%"}, {"frequency_cm-1": 38, "symmetry": "A″ (∥ b)", "relative_intensity": 2, "raman_active": true, "kinetic_energy": "Te 82%, In 18%"}, {"frequency_cm-1": 56, "symmetry": "A′ (⊥ b)", "relative_intensity": 1, "raman_active": true, "kinetic_energy": "Te 61%, Ga 24%, In 15%"}, {"frequency_cm-1": 56, "symmetry": "A′ (⊥ b)", "relative_intensity": 10, "raman_active": true, "kinetic_energy": "Te 76%, In 17%"}, {"frequency_cm-1": 60, "symmetry": "A″ (∥ b)", "relative_intensity": 0, "raman_active": true, "kinetic_energy": "Te 62%, In 27%"}, {"frequency_cm-1": 68, "symmetry": "A′ (⊥ b)", "relative_intensity": 2, "raman_active": true, "kinetic_energy": "Te 62%, In 24%"}, {"frequency_cm-1": 72, "symmetry": "A″ (∥ b)", "relative_intensity": 2, "raman_active": true, "kinetic_energy": "Te 75%, Ga 21%"}, {"frequency_cm-1": 77, "symmetry": "A″ (∥ b)", "relative_intensity": 1, "raman_active": true, "kinetic_energy": "Te 57%, In 26%, Ga 17%"}, {"frequency_cm-1": 77, "symmetry": "A′ (⊥ b)", "relative_intensity": 1, "raman_active": true, "kinetic_energy": "Te 60%, In 29%"}, {"frequency_cm-1": 85, "symmetry": "A″ (∥ b)", "relative_intensity": 2, "raman_active": true, "kinetic_energy": "Te 74%, In 17%"}, {"frequency_cm-1": 107, "symmetry": "A′ (⊥ b)", "relative_intensity": 6, "raman_active": true, "kinetic_energy": "Te 93%"}, {"frequency_cm-1": 128, "symmetry": "A″ (∥ b)", "relative_intensity": 1, "raman_active": true, "kinetic_energy": "Te 95%"}, {"frequency_cm-1": 132, "symmetry": "A″ (∥ b)", "relative_intensity": 0, "raman_active": true, "kinetic_energy": "Te 95%", "motion": "stretches In–Te"}, {"frequency_cm-1": 132, "symmetry": "A′ (⊥ b)", "relative_intensity": 1, "raman_active": true, "kinetic_energy": "Te 97%"}, {"frequency_cm-1": 153, "symmetry": "A′ (⊥ b)", "relative_intensity": 60, "raman_active": true, "kinetic_energy": "Te 59%, In 40%", "motion": "stretches In–Te"}, {"frequency_cm-1": 155, "symmetry": "A″ (∥ b)", "relative_intensity": 0, "raman_active": true, "kinetic_energy": "Te 50%, In 49%", "motion": "stretches In–Te"}, {"frequency_cm-1": 157, "symmetry": "A′ (⊥ b)", "relative_intensity": 26, "raman_active": true, "kinetic_energy": "Te 53%, In 47%", "motion": "stretches In–Te"}, {"frequency_cm-1": 157, "symmetry": "A″ (∥ b)", "relative_intensity": 69, "raman_active": true, "kinetic_energy": "Te 51%, In 48%", "motion": "stretches In–Te"}, {"frequency_cm-1": 171, "symmetry": "A′ (⊥ b)", "relative_intensity": 100, "raman_active": true, "kinetic_energy": "Ga 63%, Te 37%", "motion": "stretches Ga–Te"}, {"frequency_cm-1": 181, "symmetry": "A″ (∥ b)", "relative_intensity": 7, "raman_active": true, "kinetic_energy": "Ga 69%, Te 27%", "motion": "stretches Ga–Te"}, {"frequency_cm-1": 185, "symmetry": "A″ (∥ b)", "relative_intensity": 3, "raman_active": true, "kinetic_energy": "Ga 56%, Te 27%, In 18%", "motion": "stretches Ga–Te"}, {"frequency_cm-1": 187, "symmetry": "A′ (⊥ b)", "relative_intensity": 82, "raman_active": true, "kinetic_energy": "In 55%, Te 42%", "motion": "stretches In–Te"}, {"frequency_cm-1": 190, "symmetry": "A″ (∥ b)", "relative_intensity": 25, "raman_active": true, "kinetic_energy": "Te 40%, In 38%, Ga 22%", "motion": "stretches In–Te"}, {"frequency_cm-1": 199, "symmetry": "A′ (⊥ b)", "relative_intensity": 35, "raman_active": true, "kinetic_energy": "Ga 71%, Te 26%", "motion": "stretches Ga–Te"}, {"frequency_cm-1": 218, "symmetry": "A″ (∥ b)", "relative_intensity": 58, "raman_active": true, "kinetic_energy": "Ga 69%, Te 30%", "motion": "stretches Ga–Te"}, {"frequency_cm-1": 223, "symmetry": "A′ (⊥ b)", "relative_intensity": 33, "raman_active": true, "kinetic_energy": "Ga 71%, Te 27%", "motion": "stretches Ga–Te"}]}, "structure": {"cell": {"a": 7.439, "b": 12.891, "c": 7.454, "beta": 110.14}, "sites": [["In", "4a", 0, 0.0895, 0], ["Ga", "4a", 0.0264, 0.2515, 0.5003], ["Te", "4a", 0.1097, 0.4162, 0.3521], ["Te", "4a", 0.1444, 0.2715, 0.8813], ["Te", "4a", 0.18, 0.085, 0.4014]], "relaxed_in": "r²SCAN+rVV10", "starting_structure": "a calculated one, made by putting other elements into a structure from the Materials Project or the Crystallography Open Database and relaxing it with the learned potential PET-OMat"}, "ground_state": {"method": "r²SCAN+rVV10", "program": "dft", "energy_above_hull_meV_per_atom": 3, "magnetic_order": "none"}, "notes_on_the_results": {"notes": ["The second strongest line, at 187 cm⁻¹, is 82% as strong as the strongest, so a small error could make them change places.", "The Born charges, as means over directions and each element's atoms, are 2.78 for In, 2.55 for Ga and −1.78 for Te. A line's dipole needn't follow from the mean Born charges, since their principal values run from −2.44 to −0.66 for Te."]}, "run_times": {"this_property": ["r²SCAN+rVV10 finite-difference Γ-point phonons with their ground state (10 atoms, 80 k-points): 3.0 min on 16 vCPUs (AMD EPYC).", "r²SCAN DFPT permittivity and Born charges with their ground state (10 atoms, 80 k-points, 7×7×7 k-mesh for the density and further k-points of its own for the field's response): 10 s on one H100 GPU.", "Together these used 48 vCPU-minutes and 10 s of an H100."]}}